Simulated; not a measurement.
{"formula": "Na2Mg(SO4)2·4H2O", "space_group": "P2_1/c", "property": "refractive index and optical absorption", "method": {"name": "r²SCAN by independent particles, moved to HSE06's gap, without excitons, local fields, phonons or spin–orbit coupling", "program": "dft", "known_error": "In our tests on 54 crystals with direct gaps over 1.2 eV, it missed the refractive index measured below the gap by 3% on average, while Abbe numbers were about a quarter too high, and absorption near the edge was often only half the measured."}, "notes": ["The onsets share the error of HSE06's gap. In our tests on 19 crystals other than halides to which it gave over 6 eV, HSE06 missed the measured gap, mostly an edge of absorption, by 0.65 eV on average, and was usually too narrow.", "The remaining notes are on the crystal's structure and ground state.", "The gap in r²SCAN is typically 20 to 30% too narrow, by our tests."], "values": {"refractive_index_at_long_wavelengths": 1.51, "electronic_permittivity": 2.27, "refractive_index_at_589_nm": 1.51, "birefringence_at_long_wavelengths": 0.009, "birefringence_at_589_nm": 0.009, "abbe_number": 88, "onset_of_direct_absorption_at_1_per_μm_eV": 8.56, "onset_above_band_gap_eV": 1.27, "onset_of_direct_absorption_at_10_per_μm_eV": 9.29, "direct_absorption_at_589_nm_per_μm": 0, "efficiency_of_an_ideal_solar_cell_0.5_μm_thick_by_direct_absorption_percent": 0.0}, "measured": ["Measured: refractive index 1.486 (bloedite, at 589 nm).", "Measured: size of the birefringence 0.004 (bloedite, single crystal, at 589 nm)."], "structure": {"cell": {"a": 5.451, "b": 8.244, "c": 11.077, "beta": 100.17}, "sites": [["Na", "4e", 0.1218, 0.0741, 0.364], ["Mg", "2a", 0, 0, 0], ["H", "4e", 0.2211, 0.6368, 0.3412], ["H", "4e", 0.2322, 0.0527, 0.8175], ["H", "4e", 0.2368, 0.723, 0.0127], ["H", "4e", 0.3294, 0.6997, 0.6381], ["S", "4e", 0.3777, 0.2101, 0.6364], ["O", "4e", 0.1236, 0.5358, 0.3364], ["O", "4e", 0.1789, 0.7116, 0.5758], ["O", "4e", 0.2165, 0.0779, 0.5805], ["O", "4e", 0.3116, 0.1357, 0.0706], ["O", "4e", 0.3566, 0.2284, 0.7684], ["O", "4e", 0.356, 0.6734, 0.8687]], "relaxed_in": "r²SCAN", "starting_structure": "a measured one from the Crystallography Open Database"}, "ground_state": {"method": "r²SCAN", "program": "dft", "energy_above_hull_meV_per_atom": 0, "magnetic_order": "none"}, "notes_on_the_results": {"notes": ["Every transition is moved up by 1.21 eV, which makes the least direct gap 7.29 eV, as in HSE06. That is also its band gap, to within 0.02 eV.", "The transition across r²SCAN's least direct gap, at Γ, is weak: its Kane energy 2|p|²/m is 0.04 eV, as a mean over polarisations. That is summed over the 2 transitions within about 0.03 eV of the lowest. The first transition at that point whose mean Kane energy is 1 eV or more lies 1.44 eV higher.", "Direct absorption that is under 1 per μm, but can still matter in a thick piece, begins at the least direct gap of 7.29 eV.", "Some polarisation reaches 1 per μm at 8.46 eV, and at 8.64 eV all of them do, a spread of 0.18 eV. The first polarisation lies along b and the last along c, 90° apart.", "Up to 14 eV, the mean ε₂, smoothed, has peaks of 2.9 at 11.0 eV and 2.8 at 13.7 eV."]}, "run_times": {"this_property": ["HSE06 single point with band energies (50 atoms, 18 k-points, bands at 7 k-points): 53 s on 16 vCPUs (AMD EPYC).", "r²SCAN single point with independent-particle optics, 2 runs (50 atoms, 32 k-points): 21 s (1 k-point for the optics, 87 empty bands) and 6.6 min (127 empty bands) on 16 vCPUs (AMD EPYC).", "Together these used 2.1 vCPU-hours."]}}